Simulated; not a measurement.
{"formula": "Tl3TiOF5", "space_group": "P1", "property": "electric field gradients and quadrupole couplings", "method": {"name": "r²SCAN", "program": "dft", "known_error": "In our tests on 74 crystals, 83 quadrupole couplings of various elements lay typically 10% from the measured ones, and within 25% four times in five, though small ones can be far off."}, "notes": ["The gradients are for atoms at rest. Vzz is the tensor's principal value of largest size. A coupling is the size of eQVzz/h, for the isotope's tabulated quadrupole moment Q (Stone, IAEA, INDC(NDS)-0833, 2021). A site's number counts its element's sites in the structure's order.", "Spin–orbit coupling is left out, which can move the gradients at and beside Tl. In our tests it moved some heavy elements' by next to nothing, and Bi's in Bi₂Se₃ by over half.", "We haven't compared a gradient at Tl1, Tl2 and Tl3 with measurement, so the known error doesn't cover it.", "The remaining notes are on the crystal's structure and ground state.", "In a wide-gap oxide of Ti, V, Nb, Ta, Mo or W, the gap in r²SCAN is typically 0 to 15% below the measured edge of absorption, by our tests."], "values": {"sites": {"Tl1": {"Vzz_1e21_V_per_m2": -9.22, "asymmetry": 0.4}, "Tl2": {"Vzz_1e21_V_per_m2": -9.15, "asymmetry": 0.15}, "Tl3": {"Vzz_1e21_V_per_m2": -9.9, "asymmetry": 0.51}, "Ti": {"Vzz_1e21_V_per_m2": -4.76, "asymmetry": 0.32, "Vzz_axis": "towards a neighbouring O", "isotope": "49Ti", "quadrupole_coupling_size_MHz": 28.4, "highest_NQR_line_MHz": 6.03}, "O": {"Vzz_1e21_V_per_m2": -2.22, "asymmetry": 0.51, "isotope": "17O", "quadrupole_coupling_size_MHz": 1.37, "highest_NQR_line_MHz": 0.394}, "F1": {"Vzz_1e21_V_per_m2": 2.34, "asymmetry": 0.78}, "F2": {"Vzz_1e21_V_per_m2": 4.53, "asymmetry": 0.19}, "F3": {"Vzz_1e21_V_per_m2": 4.94, "asymmetry": 0.44}, "F4": {"Vzz_1e21_V_per_m2": 4.95, "asymmetry": 0.46}, "F5": {"Vzz_1e21_V_per_m2": 4.53, "asymmetry": 0.29}}}, "structure": {"cell": {"a": 6.014, "b": 6.119, "c": 6.61, "alpha": 64.4, "beta": 63.58, "gamma": 60.93}, "sites": [["Tl", "1a", 0, 0, 0], ["Tl", "1a", 0.2285, 0.2534, 0.2861], ["Tl", "1a", 0.477, 0.52, 0.5585], ["Ti", "1a", 0.7595, 0.7709, 0.7658], ["O", "1a", 1.0018, 0.9044, 0.6442], ["F", "1a", 0.4627, 0.606, 0.916], ["F", "1a", 0.4771, 0.046, 0.9048], ["F", "1a", 0.6192, 0.9245, 0.505], ["F", "1a", 0.8355, 0.5791, 0.0596], ["F", "1a", 0.9813, 0.4615, 0.6578]], "relaxed_in": "r²SCAN", "starting_structure": "a guess, made by putting other elements into another crystal's structure, and relaxing or resizing it with learned potentials"}, "ground_state": {"method": "r²SCAN", "program": "dft", "energy_above_hull_meV_per_atom": 0, "magnetic_order": "none"}, "run_times": {"this_property": ["r²SCAN single point with electric field gradients (10 atoms, 6×6×6 k-mesh): 9 s on 16 vCPUs (AMD EPYC)."]}}